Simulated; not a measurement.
{"formula": "Mg30CoCrO32", "space_group": "P4/mmm", "property": "orbital make-up of the electronic states", "method": {"name": "r²SCAN+U (U = 2.3 eV on Co and 1 eV on Cr), with Löwdin's projections of the states", "program": "our DFT code", "known_error": "In our tests on eleven compounds of Cr to Ni, VASP's U, which acts on other orbitals than our DFT code's, gave the d states 1 to 9 points more of the valence edge, in one made the lowest empty state another band's, and moved the d states' centre up by up to 0.4 eV and the anion's p down by up to 0.6 in the five where those were compared, while another choice of orbitals often changes a share by 10 to 60% of itself."}, "notes": ["Our DFT code projects the states on free atoms' orbitals, made orthogonal by Löwdin's method, and our own script averages over energy, so counts and shares are approximate.", "A shell's centre is the mean energy of the middle 80% of its filled states, over all its element's atoms, and its marks are the means around their 10% and 90% points. Its count includes its share of the bonds, so a formally empty shell has one too.", "What a shell has below the lowest energy that is counted, as in the 2s bands of N, O and F, is left out, so its count can be short.", "Energies are from the valence-band top, and states are counted down to −12 eV. A shell may have gaps between its marks, so its centre is a mean and needn't be a level. Weight in a distant band can pull a mark far out, and the centre too.", "The U lowers the filled states of the shell that it acts on and raises the empty ones, so these figures depend on its size.", "The shares of the highest filled and the lowest empty state are means over any states that are degenerate with them. Those within 0.3 eV can differ, since a flatter band nearby can outweigh that state.", "The rest of the states lies in shells that aren't named, such as most elements' outer s, or in no orbital, as between the atoms. Most metals' empty p shells aren't projected on, so their neighbours' counts and shares take in part of that weight.", "The remaining notes are on the crystal's structure and ground state.", "In our tests on oxides, the gap in r²SCAN with a U missed measured ones by 0.5 eV on average, and was about as often too wide as too narrow.", "r²SCAN+U can choose the wrong magnetic order, or give one to a crystal that really has none."], "caution": "The crystal's structure or ground state is in some doubt; see the notes after the results.", "values": {"filled_shells": {"Co 3d": {"electrons_per_atom": 7.9, "centre_eV": -0.81, "lower_mark_eV": -3.8, "upper_mark_eV": 0.0}, "Cr 3d": {"electrons_per_atom": 4.2, "centre_eV": -4.42, "lower_mark_eV": -7.6, "upper_mark_eV": -2.6}, "O 2p": {"electrons_per_atom": 5.5, "centre_eV": -5.17, "lower_mark_eV": -7.1, "upper_mark_eV": -3.8}}, "shares_within_0.3_eV_of_the_valence_band_top_percent": {"Co 3d": 91, "O 2p": 6, "Cr 3d": 1, "the rest": 2}, "shares_within_0.3_eV_of_the_conduction_band_bottom_percent": {"Cr 3d": 68, "O 2p": 22, "the rest": 9}, "shares_of_the_highest_filled_state_percent": {"Co 3d": 92, "O 2p": 7, "the rest": 2}, "shares_of_the_lowest_empty_state_percent": {"Cr 3d": 69, "O 2p": 22, "the rest": 10}, "other_spins_edge_below_the_valence_band_top_eV": 0.72, "other_spins_edge_above_the_conduction_band_bottom_eV": 0.78, "top_and_bottom_have_opposite_spins": true}, "structure": {"cell": {"a": 8.41, "c": 8.424}, "sites": [["Mg", "1a", 0, 0, 0], ["Mg", "1b", 0, 0, 0.5], ["Mg", "2e", 0, 0.5, 0.5], ["Mg", "2f", 0, 0.5, 0], ["Mg", "4j", 0.252, 0.252, 0], ["Mg", "4k", 0.2492, 0.2492, 0.5], ["Mg", "8s", 0.2503, 0, 0.2488], ["Mg", "8t", 0.2511, 0.5, 0.2452], ["Co", "1c", 0.5, 0.5, 0], ["Cr", "1d", 0.5, 0.5, 0.5], ["O", "2g", 0, 0, 0.2514], ["O", "2h", 0.5, 0.5, 0.2657], ["O", "4i", 0, 0.5, 0.2538], ["O", "4l", 0.2488, 0, 0], ["O", "4m", 0.2512, 0, 0.5], ["O", "4n", 0.2391, 0.5, 0], ["O", "4o", 0.2567, 0.5, 0.5], ["O", "8r", 0.2507, 0.2507, 0.2507]], "relaxed_in": "r²SCAN+U (U = 2.3 eV on Co and 1 eV on Cr)", "starting_structure": "a calculated one from the Materials Project"}, "ground_state": {"method": "r²SCAN+U", "program": "our DFT code", "energy_above_hull_meV_per_atom": 25, "magnetic_order": "ferromagnetic", "kind_of_order_is_decided_in_this_method": false}, "notes_on_the_results": {"notes": ["The remaining notes are on the crystal's structure and ground state.", "The lowest calculated mixture of competing phases rests on the fitted energy of Co, with which that metal's compounds are usually off by 0.1 eV for each of its atoms, and seldom by over 0.3. Alloys and other metal-rich compounds of Co are left out in r²SCAN+U, and one of them might lower the mixture.", "The magnetic order is undecided, since the lowest states are too close to rank with confidence."]}, "run_times": {"this_property": ["Our DFT code, r²SCAN+U single point with density of states (64 atoms, 3×3×3 k-mesh, 7×7×7 k-mesh for the density of states, spin-polarised): 1.8 min on 16 vCPUs (AMD EPYC)."]}}